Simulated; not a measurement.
{"formula": "Rb4Np3PuSe8", "space_group": "R-3m", "property": "magnetic ordering temperature, exchange couplings and magnons", "method": {"name": "r²SCAN+rVV10 fit to collinear orders' energies, with a classical Monte Carlo", "program": "The DFT code and UppASD 6.0.2", "known_error": "Our tests had too few crystals with such spins to give its error."}, "notes": ["These values belong to the calculated collinear order, which may well not be the real one, and another order would have others.", "Because of the f moments of Np and Pu, none of the figures below is given as a value.", "The Curie–Weiss temperature is much rougher than an ordering temperature, and can have the wrong sign where couplings compete.", "The remaining notes are on the crystal's structure and ground state.", "A partly filled 5f shell has several states in r²SCAN, and a calculation can end in one that is up to 0.1 eV per atom above the lowest, with another gap and another ranking of the magnetic orders.", "The ground state's moments on neptunium and plutonium are the spins alone, without the orbital moments that spin–orbit coupling brings. The real moments on neptunium and plutonium, and their order, may be quite different, or they may vanish.", "r²SCAN puts the filled 5f levels of neptunium and plutonium too high and the empty ones too low, so the real gap may be much wider than r²SCAN's.", "r²SCAN+rVV10 can choose the wrong magnetic order, or give one to a crystal that really has none."], "caution": "Some of these results are doubtful; see the notes after them.", "structure": {"cell": {"a": 8.653, "c": 23.642}, "sites": [["Rb", "3a", 0, 0, 0], ["Rb", "9e", 0.5, 0, 0], ["Np", "9d", 0.5, 0, 0.5], ["Pu", "3b", 0, 0, 0.5], ["Se", "6c", 0, 0, 0.234], ["Se", "18h", 0.1668, 0.8332, 0.0998]], "relaxed_in": "r²SCAN+rVV10", "starting_structure": "a calculated one from the Alexandria database"}, "values": {"curie_temperature_K": null}, "ground_state": {"method": "r²SCAN+rVV10", "program": "dft", "energy_above_hull_meV_per_atom": 0, "magnetic_order": "ferromagnetic", "kind_of_order_is_decided_in_this_method": false}, "notes_on_the_results": {"notes": ["The couplings are from the energies of collinear orders, with the relaxed crystal held. 14 runs were made, in cells of up to 32 atoms, of which 1 is left out, for moments that changed their sizes or directions. The k-meshes have 24 to 50 points. The order's distortion, which is averaged out of the structure, is left out of these runs too. It lowers the calculated order, so the model can understate that order's stability and its ordering temperature.", "They are fitted to E = −Σ J e·e over pairs of unit vectors, so a positive J favours parallel spins. There are 7 couplings, out to 8.7 Å, which take in those of longer bonds. The fit has no separate term for 2 bonds within that reach, the shortest at 8.65 Å, so their couplings are either missing or taken in by others. The fit misses the energies by 0.65 meV per spin, where those energies span 200 meV per spin. The spins are Np 4.0 and Pu 5.0 μB, by the orders' net moments. Spin–orbit coupling is left out, and the functional describes the f moments of Np and Pu badly, so what follows may be far from the truth. One of the orders lies 42 meV per spin below the calculated order.", "The chief couplings in meV, each with the first atom's number of such neighbours: Np–Np −11.3 (4 at 4.33 Å), −34.5 (4 at 7.49 Å), +25.6 (4 at 8.27 Å), −13.5 (4 at 8.65 Å); Np–Pu +9.0 (2 at 4.33 Å), −21.7 (2 at 7.49 Å), +25.7 (2 at 8.27 Å).", "All of one atom's couplings add up to: Np −109, Pu +77.8 meV.", "Cooled in UppASD, the model ends in a spiral with a period of about 13 Å, 130 meV per spin below this order. In that state the Np–Np pairs at 7.49 Å that are parallel in this order have a mean cosine of −0.43, and the Np–Pu pairs at 7.49 Å that are parallel in this order have a mean cosine of −0.46.", "In a classical Monte Carlo (UppASD) the cooled state orders at 421 K, against 741 K in mean field. That state isn't the collinear order that was calculated. The Curie–Weiss temperature is −178 K for these classical spins.", "With the same couplings, quantum spins that all had one S would have mean-field and Curie–Weiss temperatures (S + 1)/S times as large as these classical ones. But the model's moments differ in size, and if the real spins do too, no such factor holds.", "The remaining notes are on the crystal's structure and ground state.", "A distortion to a lower symmetry strains the crystal by up to 0.2%, which is averaged out in the structure that is given."]}, "run_times": {"this_property": ["r²SCAN+rVV10 single point, 15 runs (spin-polarised): from 2.4 min (16 atoms, 50 k-points) to 2.4 h (32 atoms, 24 k-points) on 16 vCPUs (Intel Xeon), summing to 7.2 h.", "r²SCAN+rVV10 single point, with its SCF unconverged, 2 runs (32 atoms, 24 k-points, spin-polarised): 8.9 to 20 min each on 16 vCPUs (Intel Xeon).", "UppASD, classical Heisenberg Monte Carlo temperature scan with the model's ground state (4 spins and 42 couplings per cell, supercells of some thousands of spins): 34 s on 16 vCPUs (AMD EPYC).", "Together these used 122 vCPU-hours."]}}